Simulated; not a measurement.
{"formula": "FeCu5Ga2", "space_group": "P4/mmm", "property": "electric field gradients and quadrupole couplings", "method": {"name": "r²SCAN", "program": "dft", "known_error": "In our tests on 74 crystals, none a known magnet or with a U, 83 quadrupole couplings lay typically 10% from the measured ones, but small ones can be far off, and in four salts with nearly degenerate d orbitals Fe's Mössbauer splittings were mostly 1.6 to 3 times too large."}, "notes": ["The gradients are for atoms at rest. Vzz is the tensor's principal value of largest size. A coupling is the size of eQVzz/h, for the isotope's tabulated quadrupole moment Q (Stone, IAEA, INDC(NDS)-0833, 2021). A site's number counts its element's sites in the structure's order.", "The gradients are those of the magnetic state, whose order, uneven filling of the orbitals or slight distortion can give a site a gradient or an asymmetry that the structure's symmetry forbids. Where it makes a site's atoms differ, the largest is given. An NQR line leaves out the hyperfine field of that order, which would split it.", "The remaining notes are on the crystal's structure and ground state.", "r²SCAN puts the magnetic metals Cr, Fe and Co too low in energy beside many of their compounds, so one that has been made can seem unstable, most of all where that element is among its competing phases.", "r²SCAN can give a metal moments that are too large, or that the real one lacks, and can choose the wrong order."], "caution": "Some of these results are doubtful; see the notes after them.", "structure": {"cell": {"a": 3.721, "c": 7.065}, "sites": [["Fe", "1a", 0, 0, 0], ["Cu", "1d", 0.5, 0.5, 0.5], ["Cu", "4i", 0, 0.5, 0.2523], ["Ga", "1b", 0, 0, 0.5], ["Ga", "1c", 0.5, 0.5, 0]], "relaxed_in": "r²SCAN", "starting_structure": "a calculated one from the Open Quantum Materials Database"}, "values": {"sites": {"Fe": {"Vzz_1e21_V_per_m2": -0.2, "asymmetry": 0.0}, "Cu1": {"Vzz_1e21_V_per_m2": -0.88, "asymmetry": 0.0, "Vzz_axis": "along c", "isotope": "63Cu", "quadrupole_coupling_size_MHz": 4.68, "highest_NQR_line_MHz": 2.34}, "Cu2": {"Vzz_1e21_V_per_m2": 1.24, "asymmetry": 0.52, "Vzz_axis": "along c", "isotope": "63Cu", "quadrupole_coupling_size_MHz": 6.62, "highest_NQR_line_MHz": 3.46}, "Ga1": {"Vzz_1e21_V_per_m2": -0.41, "asymmetry": 0.0, "isotope": "69Ga", "quadrupole_coupling_size_MHz": 1.69, "highest_NQR_line_MHz": 0.844}, "Ga2": {"Vzz_1e21_V_per_m2": 4.09, "asymmetry": 0.0, "isotope": "69Ga", "quadrupole_coupling_size_MHz": 16.9, "highest_NQR_line_MHz": 8.45}}}, "ground_state": {"method": "r²SCAN", "program": "dft", "energy_above_hull_meV_per_atom": 66, "magnetic_order": "ferromagnetic"}, "notes_on_the_results": {"notes": ["At Cu1, a coarser mesh of k-points changes the gradient by 10%.", "By Löwdin's projections, Cu1's d orbitals hold 9.77 electrons, and dxy + dx²−y² − (dxz + dyz)/2 − dz² is −0.04, with z along the axis of Vzz; Cu2's d orbitals hold 9.74 electrons, and dxy + dx²−y² − (dxz + dyz)/2 − dz² is +0.02, with z along the axis of Vzz. These counts move charge from anions to cations, so they compare only between sites with like neighbours, and to about 0.03 electron. A positive imbalance makes Vzz more positive, but uneven p orbitals, which aren't counted, often outweigh it.", "At Fe, Ga1 and Ga2, a coarser mesh of k-points may change the gradient by up to a quarter, or by 0.04 × 10²¹ V/m² where it is small.", "The remaining notes are on the crystal's structure and ground state.", "The crystal's relaxation moved far from the starting structure."]}, "run_times": {"this_property": ["r²SCAN single point with electric field gradients, 2 runs (8 atoms, spin-polarised): 37 s (1,960 k-points) and 2.0 min (3,872 k-points) on 16 vCPUs.", "r²SCAN single point (8 atoms, 1,024 k-points, spin-polarised): 2.3 min on 4 vCPUs (Intel Xeon).", "Together these used 52 vCPU-minutes."]}}